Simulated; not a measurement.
{"formula": "TiVGeC", "space_group": "P6_3mc", "property": "magnetic ordering temperature, exchange couplings and magnons", "method": {"name": "r²SCAN linear response, with a classical Monte Carlo", "program": "The DFT code and UppASD 6.0.2"}, "notes": ["The spins are turned slightly, with all the electrons free to relax, and the energy is mapped on E = −Σ J e·e over pairs of unit vectors, so a positive J favours parallel spins.", "The Curie–Weiss temperature is much rougher than an ordering temperature, and can have the wrong sign where couplings compete.", "A coupling's neighbours are the number of such pairs that an atom of its first site has, on average."], "caution": "Some of these results are doubtful; see the notes after them.", "values": {"curie_temperature_K": 86, "mean_field_temperature_K": 102, "curie_weiss_temperature_K": 102, "model_keeps_the_order": true, "magnon_bandwidth_meV": 140, "mean_spins_with_what_they_induce_μB": {"V": 0.48}, "chief_couplings": [{"pair": "V–V", "distance_Å": 3.03, "neighbours": 6, "J_meV": 1.46}, {"pair": "V–V", "distance_Å": 5.25, "neighbours": 6, "J_meV": 1.34}, {"pair": "V–V", "distance_Å": 6.06, "neighbours": 6, "J_meV": 0.88}, {"pair": "V–V", "distance_Å": 6.52, "neighbours": 6, "J_meV": -0.27}, {"pair": "V–V", "distance_Å": 8.02, "neighbours": 12, "J_meV": 0.48}, {"pair": "V–V", "distance_Å": 9.09, "neighbours": 6, "J_meV": -0.33}]}, "structure": {"cell": {"a": 3.031, "c": 12.557}, "sites": [["Ti", "2b", "1/3", "2/3", 0], ["V", "2b", "1/3", "2/3", 0.3216], ["Ge", "2b", "1/3", "2/3", 0.6657], ["C", "2a", 0, 0, 0.4064]], "relaxed_in": "r²SCAN", "starting_structure": "a calculated one from the Open Quantum Materials Database"}, "ground_state": {"method": "r²SCAN", "program": "dft", "energy_above_hull_meV_per_atom": 11, "magnetic_order": "ferromagnetic", "kind_of_order_is_decided_in_this_method": false}, "notes_on_the_results": {"notes": ["In this calculation it is a metal.", "All of one atom's couplings add up to: V +26.5 meV. The model fades them out between 12 and 24 Å, and each sum is of the faded ones, though the chief couplings are given whole.", "In the model this order is stable against every small turn, so no spiral, canting or other order lies lower.", "Moments this small change their size as they turn, which the model leaves out, so the temperatures may be wrong by a factor of two or more.", "The magnons are from linear spin-wave theory without anisotropy, and the stiffness D of ħω = Dq² is 508 meV Å², the geometric mean of three principal values that run from 190 to 820. That is an exchange stiffness A of 2.0 pJ/m. But the long waves depend too much on distant couplings for that to be given as a value. The higher magnons would be broadened by the electrons' spin flips. The model holds these small moments at a fixed size, so its magnons may be far off.", "The response is on a k-mesh of 1,024 points, with a smearing of 0.1 eV.", "A metal's distant couplings converge slowly. In our test on 142 metals of up to 16 atoms, by the force theorem, a k-mesh 1.5 times as fine, with the couplings faded out by 36 Å, changed the mean-field temperature by a median 1%. It changed those stiffnesses and magnon speeds that we would give as values by a median 3%, and one in ten by over 14%, and it reversed the order's stability against small turns in 9 of the metals.", "The remaining notes are on the crystal's structure and ground state.", "The magnetic order is undecided, since the lowest states are too close to rank with confidence. DFT often gives a metal weak moments that the real one lacks, so this one's may not be real."]}, "run_times": {"this_property": ["r²SCAN single point (8 atoms, 243 k-points, spin-polarised, light settings): 6 s on 4 vCPUs (Intel Xeon).", "r²SCAN single point with exchange couplings (8 atoms, 1,024 k-points, spin-polarised): 12 min on 8 vCPUs (Intel Xeon).", "UppASD, classical Heisenberg Monte Carlo temperature scan with the model's ground state and spin waves (2 spins and 1,154 couplings per cell, supercells of some thousands of spins): 6.0 min on 4 vCPUs (AMD EPYC).", "Together these used 2.1 vCPU-hours."]}}